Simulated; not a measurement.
{"formula": "ZnSeO3", "space_group": "Pnma", "property": "point defect", "of": {"defect": "interstitial O"}, "method": {"name": "r²SCAN supercell at one k-point, searched from several starting structures in PBEsol, corrected for its size, and set against HSE06's band edges", "program": "VASP 6.6.1, with our DFT code for the band edges and the permittivity, and pydefect 0.10.1 for the correction"}, "notes": ["Charges from 0 to −2 were calculated, in a supercell of 80 atoms whose images lie 10.1 Å apart. There, at one mean-value k-point, away from Γ, VASP relaxed nine defect structures with PBEsol, and then, with r²SCAN, the best at each charge that the defect held. A relaxation stops, often at its first step in the second functional, once it is predicted to gain under 4 meV more in the first or 8 meV in the second, and that gain is counted. One that runs out of steps may have up to 50 meV left. The size correction (after Kumagai and Oba) uses a static permittivity of 10 to 21 by axis.", "Only its likeliest places were calculated, so a lower one may have been missed. Only the nearest neighbours are listed, so longer bonds may be left out. HSE06 often makes so wide a gap too narrow, by a few tenths of an eV or, in the widest, by over 2 eV, so levels may lie further from one edge or both than is given, and one just inside the true gap may be missed. The edges' error also passes into the formation energies of charged states, and of those with a shallow or localised carrier.", "The remaining notes are on the crystal's structure and ground state.", "A real form can lie above another if it is made at high pressure or temperature. DFT can also misrank two forms, as r²SCAN puts rutile above anatase, and hcp Co above bcc.", "The gap in r²SCAN is typically 20 to 30% too narrow, by our tests."], "caution": "Some of these results are doubtful; see the notes after them.", "values": {"host_band_gap_eV": 5.18, "stable_charges": [0, -2], "further_charges_may_be_stable": true, "transition_levels": [{"charges": "0/-2", "above_valence_band_eV": 2.77, "below_conduction_band_eV": 2.41}], "formation_energy_with_fermi_level_at_valence_band_top_eV": {"0": 2.69, "-2": 8.23}, "formation_energy_with_fermi_level_in_mid_gap_eV": 2.69, "growth_for_these_energies": {"favours_the_defect": "most", "chemical_potentials_from_elements_at_0_K_eV": {"O": -1.1}, "in_equilibrium_with": ["O₂ gas at 1000 K and 1 bar"]}, "opposite_growth": {"chemical_potentials_from_elements_at_0_K_eV": {"O": -1.24}, "in_equilibrium_with": ["elemental Se", "solid ZnO from the Materials Project"], "adds_to_formation_energy_eV": 0.14}}, "structure": {"cell": {"a": 5.929, "b": 7.661, "c": 5.046}, "sites": [["Zn", "4a", 0, 0, 0], ["Se", "4c", 0.0271, 0.25, 0.484], ["O", "4c", 0.0743, 0.25, 0.8203], ["O", "8d", 0.1878, 0.0777, 0.3679]], "relaxed_in": "r²SCAN", "starting_structure": "a calculated one from the Materials Project"}, "ground_state": {"method": "r²SCAN", "program": "our DFT code", "energy_above_hull_meV_per_atom": 44, "magnetic_order": "none"}, "notes_on_the_results": {"notes": ["Aligned by the mean electrostatic potential, HSE06's valence-band top lies 0.59 eV below r²SCAN's, and its conduction-band bottom 0.41 eV above r²SCAN's, whose gap is 4.18 eV with the supercell's settings. Unless it is said below, a deep level stays put while those edges move, so its depth changes by that edge's shift.", "The level (0/−2) takes more than one electron at once, but there the charge −1 lies 0.04 eV higher with its hole self-trapped (and its self-interaction taken out), so near that a negative U isn't shown.", "At a charge of −2, it has 1 Se at 1.65 Å, and one O atom has moved 1.1 Å away from it. At a charge of 0, it has 1 Se at 1.61 Å.", "From its element at 0 K, whatever else that would form, it costs 1.10 eV less.", "The following capture's numbers are only for information, and aren't settled, since one of its two states is never stable. At a charge of −1 the defect can capture an electron from the conduction-band bottom, which frees 2.45 eV. The atoms then move, by 5.2 amu^½ Å in mass-weighted distance, and give 1.24 eV to phonons, so the emission peaks at 1.20 eV. Of that relaxation, 0.36 eV is the correction for the cell's size, mostly for the ions' polarisation beyond it. The motion and its forces are only those within the cell. By the forces that set off that motion, the phonons' mean energy is 60 meV, and so the Huang–Rhys factor is 21. That makes the band 0.64 eV wide at half its height in the cold, and 0.71 eV at 300 K. The two states' parabolas cross 0.29 eV up, which is the classical barrier to capture without light. Any error in HSE06's gap passes into these energies. This capture is at the level (−1/−2), 2.73 eV above the valence-band top and 2.45 eV below the conduction-band bottom. That isn't among the levels above, since the state at a charge of −1 misses being stable by 0.04 eV where it comes nearest. In that state the hole traps itself. 30% of its orbital is on one O, with 23% on one Se and 30% in all on two more O nearby. The first O's 2 bonds to Zn, of 1.91 Å, lengthen by 0.11 Å, and its bond to Se, of 2.10 Å, lengthens by 1.00 Å. The O moves 0.89 Å relative to those neighbours. A bond forms between one O and one Se, which close from 2.69 to 1.90 Å. A bond breaks between one O and one Se, which part from 2.10 to 3.11 Å.", "No run was made at a positive charge, since the search stops where PBEsol shows no level of the defect's own for more holes, so such a state isn't ruled out.", "With the Fermi level at the valence-band top, the formation energy is 5.50 eV at a charge of −1. By these runs that charge is never stable.", "O₂ is taken as no richer than at 1000 K and 1 bar, and all else is at 0 K. With the Fermi level less than 1.06 eV below the conduction-band bottom its energy is below zero, so it would form until it had pushed the Fermi level back.", "The remaining notes are on the crystal's structure and ground state.", "The crystal lies 44 meV per atom above another structure of this formula, a measured one (COD 9017370) in space group Pbca."], "on_the_method": {"known_error": "This sort of defect wasn't checked systematically, but donors' levels deeper than 0.1 eV were 0.4 eV from measured ones on average, and anion vacancies' 0.6 eV; formation energies were 0.5 eV off for Schottky and Frenkel pairs, nearly all in halides, and a like calculation of neutral oxygen vacancies was 0.8 eV off."}}, "run_times": {"this_property": ["Our DFT code, r²SCAN single point (20 atoms, 54 k-points): 9 s on 4 vCPUs (Intel Xeon 6975P-C).", "Our DFT code, HSE06 single point with band energies (20 atoms, 24 k-points, bands at 3 k-points): 77 s on 16 vCPUs (Intel Xeon).", "Our DFT code, r²SCAN single point with band energies (20 atoms, 96 k-points, bands at 4 k-points): 12 s on 4 vCPUs (Intel Xeon).", "Our DFT code, r²SCAN DFPT Γ-point phonons, permittivity and Born charges with their ground state (20 atoms, 54 k-points, further k-points of its own for the field's response): 56 s on 16 vCPUs (AMD EPYC).", "pydefect, finite-size charge corrections, 13 runs: 2 to 6 s each on 4 vCPUs (AMD EPYC), summing to 37 s.", "Its runs, timed or not, include those on the perfect crystal, and any on an element, but not those behind its hull of competing phases."]}}